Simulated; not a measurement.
{"formula": "C10H12AgF3N2O2", "space_group": "P-1", "property": "electric field gradients and quadrupole couplings", "method": {"name": "r²SCAN+rVV10", "program": "dft", "known_error": "In our tests on 74 crystals, 83 quadrupole couplings of various elements lay typically 10% from the measured ones, and within 25% four times in five, though small ones can be far off."}, "notes": ["The gradients are for atoms at rest. Vzz is the tensor's principal value of largest size. A coupling is the size of eQVzz/h, for the isotope's tabulated quadrupole moment Q (Stone, IAEA, INDC(NDS)-0833, 2021). A site's number counts its element's sites in the structure's order.", "Our tests had no ²H, and no ¹⁴N in a molecule. Where water or a CH₃, NH₃ or NH₄ group turns, a measured coupling is an average, and can be far smaller.", "The remaining notes are on the crystal's structure and ground state.", "r²SCAN+rVV10 puts Cu's and Ag's filled d levels too high, so such a compound's gap is typically 0.6 to 1.1 eV too narrow, and can close."], "values": {"sites": {"Ag": {"Vzz_1e21_V_per_m2": 14.4, "asymmetry": 0.69}, "C1": {"Vzz_1e21_V_per_m2": 2.57, "asymmetry": 0.78}, "C2": {"Vzz_1e21_V_per_m2": 2.66, "asymmetry": 0.8}, "C3": {"Vzz_1e21_V_per_m2": 2.95, "asymmetry": 0.29}, "C4": {"Vzz_1e21_V_per_m2": 1.0, "asymmetry": 0.37}, "C5": {"Vzz_1e21_V_per_m2": -4.6, "asymmetry": 0.04}, "C6": {"Vzz_1e21_V_per_m2": 1.04, "asymmetry": 0.3}, "C7": {"Vzz_1e21_V_per_m2": 1.18, "asymmetry": 0.21}, "C8": {"Vzz_1e21_V_per_m2": 2.58, "asymmetry": 0.74}, "C9": {"Vzz_1e21_V_per_m2": 0.87, "asymmetry": 0.43}, "C10": {"Vzz_1e21_V_per_m2": 2.52, "asymmetry": 0.74}, "O1": {"Vzz_1e21_V_per_m2": -12.0, "asymmetry": 0.62, "isotope": "17O", "quadrupole_coupling_size_MHz": 7.41, "highest_NQR_line_MHz": 2.09}, "O2": {"Vzz_1e21_V_per_m2": -14.0, "asymmetry": 0.19, "isotope": "17O", "quadrupole_coupling_size_MHz": 8.64, "highest_NQR_line_MHz": 2.57}, "N1": {"Vzz_1e21_V_per_m2": -7.06, "asymmetry": 0.3, "Vzz_axis": "at 60° to its shortest bond (to C)", "isotope": "14N", "quadrupole_coupling_size_MHz": 3.49, "highest_NQR_line_MHz": 2.88}, "N2": {"Vzz_1e21_V_per_m2": -7.6, "asymmetry": 0.33, "Vzz_axis": "at 60° to its shortest bond (to C)", "isotope": "14N", "quadrupole_coupling_size_MHz": 3.76, "highest_NQR_line_MHz": 3.13}, "H1": {"Vzz_1e21_V_per_m2": 2.73, "asymmetry": 0.05, "isotope": "2H", "quadrupole_coupling_size_MHz": 0.188, "highest_NQR_line_MHz": 0.144}, "H2": {"Vzz_1e21_V_per_m2": 2.81, "asymmetry": 0.04, "isotope": "2H", "quadrupole_coupling_size_MHz": 0.194, "highest_NQR_line_MHz": 0.148}, "H3": {"Vzz_1e21_V_per_m2": 2.62, "asymmetry": 0.03, "isotope": "2H", "quadrupole_coupling_size_MHz": 0.181, "highest_NQR_line_MHz": 0.137}, "H4": {"Vzz_1e21_V_per_m2": 2.68, "asymmetry": 0.04, "isotope": "2H", "quadrupole_coupling_size_MHz": 0.185, "highest_NQR_line_MHz": 0.141}, "H5": {"Vzz_1e21_V_per_m2": 2.7, "asymmetry": 0.04, "isotope": "2H", "quadrupole_coupling_size_MHz": 0.186, "highest_NQR_line_MHz": 0.142}, "H6": {"Vzz_1e21_V_per_m2": 2.58, "asymmetry": 0.03, "isotope": "2H", "quadrupole_coupling_size_MHz": 0.179, "highest_NQR_line_MHz": 0.135}, "H7": {"Vzz_1e21_V_per_m2": 2.79, "asymmetry": 0.05, "isotope": "2H", "quadrupole_coupling_size_MHz": 0.193, "highest_NQR_line_MHz": 0.147}, "H8": {"Vzz_1e21_V_per_m2": 2.81, "asymmetry": 0.05, "isotope": "2H", "quadrupole_coupling_size_MHz": 0.194, "highest_NQR_line_MHz": 0.148}, "H9": {"Vzz_1e21_V_per_m2": 2.79, "asymmetry": 0.03, "isotope": "2H", "quadrupole_coupling_size_MHz": 0.193, "highest_NQR_line_MHz": 0.146}, "H10": {"Vzz_1e21_V_per_m2": 2.77, "asymmetry": 0.05, "isotope": "2H", "quadrupole_coupling_size_MHz": 0.192, "highest_NQR_line_MHz": 0.146}, "H11": {"Vzz_1e21_V_per_m2": 2.78, "asymmetry": 0.03, "isotope": "2H", "quadrupole_coupling_size_MHz": 0.192, "highest_NQR_line_MHz": 0.145}, "H12": {"Vzz_1e21_V_per_m2": 2.8, "asymmetry": 0.03, "isotope": "2H", "quadrupole_coupling_size_MHz": 0.194, "highest_NQR_line_MHz": 0.147}, "F1": {"Vzz_1e21_V_per_m2": 27.2, "asymmetry": 0.04}, "F2": {"Vzz_1e21_V_per_m2": 27.2, "asymmetry": 0.05}, "F3": {"Vzz_1e21_V_per_m2": 26.8, "asymmetry": 0.02}}}, "structure": {"cell": {"a": 8.987, "b": 8.628, "c": 9.433, "alpha": 114.51, "beta": 117.9, "gamma": 93.98}, "sites": [["Ag", "2i", 0.1069, 0.1195, 0.2634], ["C", "2i", 0.113, 0.6252, 0.6827], ["C", "2i", 0.1532, 0.4722, 0.5993], ["C", "2i", 0.1656, 0.278, 0.0106], ["C", "2i", 0.1911, 0.9275, 0.5077], ["C", "2i", 0.2252, 0.4765, 0.1659], ["C", "2i", 0.2334, 0.7683, 0.882], ["C", "2i", 0.3164, 0.4362, 0.7078], ["C", "2i", 0.3525, 0.9654, 0.5029], ["C", "2i", 0.4908, 0.1469, 0.278], ["C", "2i", 0.4954, 0.0694, 0.394], ["O", "2i", 0.0556, 0.1703, 0.0027], ["O", "2i", 0.2355, 0.2465, 0.9208], ["N", "2i", 0.0392, 0.3508, 0.4176], ["N", "2i", 0.3508, 0.0345, 0.3988], ["H", "2i", 0.0768, 0.933, 0.3969], ["H", "2i", 0.1568, 0.7935, 0.489], ["H", "2i", 0.2135, 1.0249, 0.6418], ["H", "2i", 0.1765, 0.763, 0.9608], ["H", "2i", 0.2437, 0.9001, 0.892], ["H", "2i", 0.3018, 0.3931, 0.7962], ["H", "2i", 0.3383, 0.3297, 0.6134], ["H", "2i", 0.3658, 0.7569, 0.9462], ["H", "2i", 0.3552, 0.1392, 0.188], ["H", "2i", 0.4349, 0.5554, 0.7997], ["H", "2i", 0.4245, 0.7119, 0.6341], ["H", "2i", 0.46, 0.9248, 0.8078], ["F", "2i", 0.0907, 0.5231, 0.18], ["F", "2i", 0.3004, 0.5974, 0.1445], ["F", "2i", 0.348, 0.4974, 0.3332]], "relaxed_in": "r²SCAN+rVV10", "starting_structure": "a measured one from the Crystallography Open Database"}, "ground_state": {"method": "r²SCAN+rVV10", "program": "dft", "energy_above_hull_meV_per_atom": 263, "magnetic_order": "none"}, "notes_on_the_results": {"notes": ["By Löwdin's projections, N1's p orbital along the axis of Vzz holds 1.57 electrons, and the two across it 1.18 each on average; N2's p orbital along the axis of Vzz holds 1.57 electrons, and the two across it 1.17 each on average. These counts move charge from anions to cations, so they compare only between sites with like neighbours, and to about 0.03 electron. In our tests such counts followed large changes of a gradient, but not always those of about 10%.", "The remaining notes are on the crystal's structure and ground state.", "Its volume ends 8% smaller than in the measured structure from which it began. The calculation leaves out thermal and zero-point expansion."]}, "run_times": {"this_property": ["r²SCAN+rVV10 single point with electric field gradients (60 atoms, 80 k-points): 30 s on 16 vCPUs (AMD EPYC).", "r²SCAN+rVV10 single point (60 atoms, 80 k-points): 41 s on 16 vCPUs (AMD EPYC).", "Together these used 19 vCPU-minutes."]}}